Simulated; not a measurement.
{"material": "amorphous SiO₂/largely crystalline HfO₂ with an oxide layer of 50% Po and 50% Ta", "family": "dipole layers between amorphous silica and largely crystalline hafnia", "design": {"dopant": "Po", "codopant": "Ta", "share": 50}, "added_cations_1e14_per_cm2": {"Po": 3.63, "Ta": 3.63}, "method": "Learned potentials made this structure. NEP89 quenched the two films, and PET-MAD relaxed them, and then, with every mass set to 25 u, melted the middle of the stack at 5000 K, held it at 3200 K for 4.5 ps, cooled it to 1400 K in 9 ps and then to 100 K, and relaxed it. r²SCAN at 500 eV (PAW, Γ point, dipole correction) then relaxed it for up to 12 steps, towards 0.12 eV/Å. Atoms tagged 0 stayed where the potentials put them, and those tagged 2 moved as one body. The undoped stacks' and crystalline oxides' values were calculated beforehand in the DFT code, with the same PAW files. A threshold shift is the vacuum step of a blank, which is the same stack with a layer of HfO₂, less this stack's.", "check_against_measurements": "This method missed its check: for six elements, differences between mean shifts were 0.32 V off, where 0.25 was allowed and predicting no change gives 0.44. That supports a large change's direction, and not its size. The other quantities are unchecked. No measured shift was compared for Po.", "limits": "There is no silicon channel, gate metal or fixed charge, and the layer was put at the interface by hand. The potentials have no explicit long-range electrostatics. PET-MAD's energies favour large dipoles more than r²SCAN's do, so it probably exaggerates differences between layers. The slab's free faces can set its gap. The melt's height is fixed by an assumed volume for each oxide, which the added thickness mostly repeats.", "note": "This is one small glass. Its step scatters from glass to glass by 0.6 to 1.2 V, depending on the layer, so only the mean of many is a prediction. A state's shares are as the DFT code divides it among the atoms, and another division would give other shares.", "zero_of_the_shifts": "The blank only adds HfO₂ to HfO₂, which should shift nothing, yet its vacuum step lies 0.26 ± 0.05 V from that of the stack with no layer, for an unknown cause. So the zero of these shifts is unsure by about that much, and those from the blank were mostly more negative than the measured ones.", "threshold_shift_of_all_cells_V": {"mean": -0.796, "standard_error": 0.076, "cells": 125, "mean_from_the_stack_with_no_layer": -0.512}, "r2SCAN": {"vacuum_step_hafnia_less_silica_eV": -0.91, "slab_gap_eV": 3.289, "highest_filled_state_shares": {"O": 0.95, "Si": 0.0, "Hf": 0.05, "Po": 0.0, "Ta": 0.0}, "lowest_empty_state_shares": {"O": 0.47, "Si": 0.02, "Hf": 0.03, "Po": 0.3, "Ta": 0.18}, "threshold_shift_V": -0.479, "largest_force_left_eV_per_angstrom": 0.129, "dopants": {"Po": {"effective_coordination_number": 3.61, "oxygen_bond_angstrom": 2.086, "share_of_its_oxygens_on_Si": 0.33, "share_of_its_oxygens_on_Hf": 0.53}, "Ta": {"effective_coordination_number": 5.18, "oxygen_bond_angstrom": 1.941, "share_of_its_oxygens_on_Si": 0.26, "share_of_its_oxygens_on_Hf": 0.63}}, "Si_O_Si_bridges": 42, "oxygens_on_one_Si": 12, "O_O_bonds": 0}, "structure_from_the_learned_potentials": {"cell_angstrom": [10.5, 10.5, 30.0], "elements": "O O O Si O O Si Si O O O O O O Si O O Si Si O O O Si O O Si Si Si Si O O O Si Si O O O O O O O O O Si O Si O O O O O O Si Si Si O Si O Si O Si O O Si O Si Si O O O O O O O Hf O O O Hf O O O Hf O O O O Hf Hf Hf O Hf Hf Hf O Hf Hf O Hf O Hf Hf O O O Hf Hf O O O O O Hf O O O Hf O O O Hf Hf O Hf O Hf Hf O O O O O O O O O Hf O O O O O O O O O O O O Po O O O O Ta O O O Ta O O O Po O Po Ta O Ta Po O", "tags": "00101011101100111000011000001111010101111000110011001100011111110000110021212221121112122211212111211121221221111212221222212111111222112222121211111111111111111111111111", "positions_angstrom": [[1.993, 1.491, 9.094], [4.124, 2.274, 7.697], [2.374, 6.222, 11.599], [9.264, 4.665, 6.173], [8.976, 9.43, 10.598], [5.684, 2.677, 5.666], [4.744, 9.904, 9.776], [3.946, 6.072, 11.888], [8.988, 2.33, 12.507], [8.797, 4.752, 7.727], [7.023, 8.65, 12.55], [0.805, 5.611, 9.68], [2.145, 7.383, 8.157], [10.11, 0.345, 8.849], [6.32, 4.978, 10.712], [10.376, 5.836, 12.228], [3.674, 2.968, 10.139], [0.971, 0.713, 8.086], [4.201, 2.12, 6.091], [4.209, 0.537, 5.729], [8.827, 8.846, 6.182], [1.464, 6.952, 17.448], [8.632, 0.035, 9.463], [0.707, 1.694, 6.804], [6.186, 9.282, 6.162], [2.077, 8.446, 6.924], [9.853, 7.606, 6.492], [4.667, 9.713, 6.55], [4.184, 1.903, 11.318], [3.097, 9.317, 13.282], [6.883, 3.624, 11.469], [6.622, 4.728, 9.152], [0.854, 7.152, 9.122], [8.165, 2.623, 11.139], [7.365, 2.613, 7.796], [4.08, 5.335, 13.303], [4.688, 10.034, 8.138], [3.344, 9.467, 10.547], [6.953, 6.422, 11.151], [0.685, 8.08, 10.391], [9.83, 8.319, 12.804], [10.065, 7.369, 8.118], [2.804, 2.816, 5.518], [7.881, 3.848, 8.714], [5.108, 0.829, 10.496], [8.512, 1.852, 13.994], [1.689, 9.894, 7.529], [1.978, 3.761, 7.795], [4.78, 2.36, 12.793], [4.726, 5.171, 10.809], [3.549, 8.567, 6.249], [7.71, 10.076, 8.185], [3.811, 8.641, 14.596], [1.036, 5.286, 11.245], [2.926, 2.761, 8.664], [8.186, 3.61, 5.5], [1.425, 3.113, 6.41], [5.915, 8.813, 10.13], [6.202, 7.855, 11.415], [7.915, 1.217, 10.341], [2.573, 10.054, 11.886], [7.114, 2.637, 14.264], [1.181, 4.912, 14.495], [10.299, 8.974, 11.42], [9.304, 6.249, 5.756], [7.235, 2.443, 6.174], [7.643, 9.903, 6.575], [7.726, 0.898, 5.883], [8.878, 3.479, 9.948], [0.961, 10.049, 11.815], [0.268, 4.088, 5.839], [0.856, 7.983, 5.941], [8.154, 4.914, 24.448], [1.079, 10.387, 20.04], [1.61, 3.161, 24.072], [6.399, 1.76, 16.547], [8.152, 1.414, 24.444], [0.139, 10.162, 22.687], [9.525, 8.411, 22.973], [1.712, 3.794, 17.199], [4.515, 3.625, 18.646], [0.137, 3.163, 22.685], [3.293, 10.2, 20.06], [5.013, 10.322, 18.979], [3.155, 7.181, 15.062], [2.862, 10.169, 22.489], [3.837, 8.481, 20.936], [1.611, 10.162, 24.074], [1.611, 6.66, 24.068], [6.862, 6.662, 24.076], [9.334, 4.877, 20.72], [5.359, 5.418, 18.885], [4.277, 8.414, 22.97], [8.004, 3.245, 20.377], [2.905, 8.414, 24.44], [3.305, 7.718, 17.19], [0.417, 8.605, 19.009], [9.172, 2.801, 18.526], [6.858, 3.161, 24.073], [9.29, 10.063, 18.771], [8.221, 6.508, 20.089], [3.022, 3.21, 20.158], [0.462, 1.413, 24.5], [3.642, 9.367, 16.03], [2.905, 4.911, 24.438], [9.525, 1.412, 22.973], [0.638, 5.299, 18.062], [5.714, 8.416, 24.501], [5.387, 3.161, 22.682], [1.094, 2.562, 20.022], [9.18, 1.483, 20.806], [5.359, 8.049, 14.467], [5.142, 1.622, 18.175], [2.863, 6.664, 22.484], [4.09, 6.957, 18.983], [5.389, 6.664, 22.686], [4.272, 1.411, 22.973], [0.464, 4.915, 24.498], [9.213, 8.445, 20.768], [8.113, 10.162, 22.489], [6.86, 10.162, 24.072], [9.523, 4.912, 22.973], [8.155, 8.412, 24.446], [8.295, 6.75, 16.532], [0.464, 8.409, 24.499], [2.82, 6.678, 20.484], [5.114, 5.884, 15.017], [6.797, 4.924, 20.317], [9.402, 2.355, 15.297], [4.084, 4.964, 20.826], [6.675, 2.164, 19.411], [8.111, 6.662, 22.49], [0.139, 6.661, 22.679], [5.713, 4.912, 24.497], [3.965, 1.514, 20.878], [1.063, 7.509, 20.398], [4.276, 4.912, 22.968], [5.711, 1.411, 24.499], [2.858, 3.158, 22.485], [2.904, 1.414, 24.448], [6.789, 7.997, 20.024], [8.109, 3.166, 22.488], [9.814, 7.029, 15.262], [5.391, 10.163, 22.68], [4.69, 6.096, 16.907], [4.8, 3.86, 15.171], [3.979, 1.649, 16.237], [0.633, 1.084, 17.475], [2.41, 9.051, 18.499], [8.219, 3.289, 16.704], [1.695, 2.048, 14.923], [7.201, 6.07, 18.185], [1.841, 5.009, 19.629], [5.64, 0.147, 14.397], [10.49, 1.273, 19.323], [9.504, 4.918, 16.863], [7.598, 8.559, 15.883], [8.323, 0.25, 14.043], [5.337, 2.105, 14.805], [4.704, 7.487, 11.946], [7.068, 5.733, 15.365], [1.374, 3.758, 11.66], [2.319, 3.577, 13.577], [9.587, 6.97, 18.498], [0.641, 6.968, 13.811], [2.107, 2.042, 16.775], [3.028, 1.596, 18.569], [6.994, 9.372, 14.301], [7.67, 9.806, 20.214], [2.867, 1.139, 11.908]]}, "structure_after_r2SCAN": {"cell_angstrom": [10.5, 10.5, 30.0], "elements": "O O O Si O O Si Si O O O O O O Si O O Si Si O O O Si O O Si Si Si Si O O O Si Si O O O O O O O O O Si O Si O O O O O O Si Si Si O Si O Si O Si O O Si O Si Si O O O O O O O Hf O O O Hf O O O Hf O O O O Hf Hf Hf O Hf Hf Hf O Hf Hf O Hf O Hf Hf O O O Hf Hf O O O O O Hf O O O Hf O O O Hf Hf O Hf O Hf Hf O O O O O O O O O Hf O O O O O O O O O O O O Po O O O O Ta O O O Ta O O O Po O Po Ta O Ta Po O", "tags": "00101011101100111000011000001111010101111000110011001100011111110000110021212221121112122211212111211121221221111212221222212111111222112222121211111111111111111111111111", "positions_angstrom": [[1.993, 1.491, 9.094], [4.124, 2.274, 7.697], [2.203, 6.172, 11.56], [9.264, 4.665, 6.173], [8.88, 9.367, 10.508], [5.684, 2.677, 5.666], [4.671, 9.93, 9.764], [3.78, 6.011, 11.8], [8.786, 2.404, 12.546], [8.797, 4.752, 7.727], [6.862, 8.609, 12.579], [0.72, 5.6, 9.617], [2.145, 7.383, 8.157], [10.11, 0.345, 8.849], [6.195, 4.986, 10.622], [10.153, 5.872, 12.118], [3.624, 3.031, 10.128], [0.971, 0.713, 8.086], [4.201, 2.12, 6.091], [4.209, 0.537, 5.729], [8.827, 8.846, 6.182], [1.032, 6.799, 16.814], [8.618, 0.048, 9.44], [0.707, 1.694, 6.804], [6.186, 9.282, 6.162], [2.077, 8.446, 6.924], [9.853, 7.606, 6.492], [4.667, 9.713, 6.55], [4.081, 1.948, 11.278], [2.814, 9.379, 13.09], [6.706, 3.595, 11.366], [6.608, 4.753, 9.089], [0.854, 7.152, 9.122], [8.043, 2.634, 11.128], [7.365, 2.613, 7.796], [3.88, 5.188, 13.163], [4.688, 10.034, 8.138], [3.218, 9.537, 10.432], [6.82, 6.407, 11.14], [0.675, 8.072, 10.399], [9.849, 8.464, 12.759], [10.065, 7.369, 8.118], [2.804, 2.816, 5.518], [7.881, 3.848, 8.714], [5.023, 0.853, 10.511], [8.211, 1.911, 13.992], [1.689, 9.894, 7.529], [1.978, 3.761, 7.795], [4.563, 2.467, 12.75], [4.603, 5.233, 10.652], [3.549, 8.567, 6.249], [7.71, 10.076, 8.185], [3.472, 8.726, 14.425], [0.844, 5.286, 11.192], [2.926, 2.761, 8.664], [8.186, 3.61, 5.5], [1.425, 3.113, 6.41], [5.785, 8.808, 10.169], [6.05, 7.821, 11.432], [7.892, 1.213, 10.336], [2.382, 10.149, 11.708], [6.787, 2.664, 14.211], [0.911, 4.858, 14.36], [10.229, 9.02, 11.322], [9.304, 6.249, 5.756], [7.235, 2.443, 6.174], [7.643, 9.903, 6.575], [7.726, 0.898, 5.883], [8.822, 3.504, 9.992], [0.784, 10.235, 11.545], [0.268, 4.088, 5.839], [0.856, 7.983, 5.941], [7.432, 5.093, 24.205], [0.396, 10.59, 19.809], [0.888, 3.34, 23.829], [5.9, 1.81, 16.506], [7.43, 1.594, 24.201], [-0.584, 10.341, 22.444], [8.803, 8.59, 22.73], [1.104, 3.734, 16.928], [3.865, 3.738, 18.456], [-0.586, 3.342, 22.442], [2.584, 10.349, 19.798], [4.376, 10.424, 18.799], [2.836, 7.236, 14.752], [2.139, 10.348, 22.246], [3.131, 8.651, 20.683], [0.888, 10.341, 23.831], [0.889, 6.84, 23.825], [6.139, 6.841, 23.833], [8.663, 5.031, 20.487], [4.727, 5.544, 18.677], [3.555, 8.593, 22.728], [7.314, 3.415, 20.174], [2.183, 8.593, 24.197], [2.732, 7.783, 16.965], [-0.34, 8.829, 18.918], [8.422, 2.913, 18.312], [6.135, 3.34, 23.83], [8.534, 10.27, 18.597], [7.596, 6.651, 19.841], [2.348, 3.394, 19.943], [-0.26, 1.592, 24.257], [3.112, 9.442, 15.83], [2.183, 5.09, 24.196], [8.802, 1.591, 22.73], [0.144, 5.354, 17.682], [4.991, 8.595, 24.258], [4.664, 3.34, 22.44], [0.439, 2.748, 19.677], [8.516, 1.67, 20.59], [5.037, 8.206, 14.428], [4.53, 1.738, 18.027], [2.141, 6.843, 22.242], [3.468, 7.092, 18.764], [4.667, 6.843, 22.443], [3.55, 1.59, 22.73], [-0.258, 5.094, 24.255], [8.531, 8.613, 20.53], [7.39, 10.342, 22.246], [6.138, 10.341, 23.83], [8.8, 5.092, 22.73], [7.433, 8.591, 24.203], [7.849, 6.866, 16.373], [-0.258, 8.588, 24.256], [2.138, 6.866, 20.239], [4.71, 5.962, 14.864], [6.122, 5.094, 20.134], [8.965, 2.48, 15.341], [3.387, 5.135, 20.589], [5.965, 2.245, 19.341], [7.389, 6.841, 22.247], [-0.583, 6.841, 22.436], [4.99, 5.091, 24.254], [3.232, 1.667, 20.61], [0.35, 7.616, 20.182], [3.554, 5.091, 22.726], [4.989, 1.591, 24.256], [2.136, 3.337, 22.243], [2.181, 1.593, 24.206], [6.156, 8.124, 19.7], [7.386, 3.345, 22.246], [9.246, 7.021, 14.963], [4.669, 10.342, 22.437], [4.168, 6.203, 16.729], [4.666, 3.96, 15.205], [3.388, 1.79, 15.89], [-0.034, 1.106, 17.257], [1.656, 9.037, 18.26], [7.57, 3.461, 16.462], [1.039, 1.975, 14.633], [6.667, 6.078, 17.97], [1.224, 5.182, 19.325], [5.352, 0.258, 14.277], [9.76, 1.473, 19.07], [8.939, 4.999, 16.668], [7.231, 8.739, 15.895], [8.052, 0.309, 14.018], [4.935, 2.18, 14.724], [4.547, 7.427, 11.954], [6.65, 5.869, 15.167], [1.098, 3.726, 11.581], [1.931, 3.449, 13.47], [9.046, 7.149, 18.213], [0.306, 6.919, 13.79], [1.462, 1.988, 16.522], [2.405, 1.6, 18.253], [6.683, 9.464, 14.266], [6.923, 9.954, 19.988], [2.733, 1.214, 11.824]]}, "run_times": ["melt and quench of 2 cells with the learned potential PET-MAD, 64 runs (170 atoms): 2,126 to 9,686 s each on 4 vCPUs (AMD EPYC, Intel Xeon).", "r²SCAN relaxation, 126 runs (170 atoms): 477 to 2,727 s each on 16 vCPUs (AMD EPYC, Intel Xeon).", "HSE06 single point, 4 runs (170 atoms): 732 to 1,342 s each on 16 vCPUs (AMD EPYC, Intel Xeon)."]}